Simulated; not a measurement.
{"formula": "La5Pb3Se", "space_group": "P6_3/mcm", "property": "plasma frequency and Fermi velocity", "method": {"name": "r²SCAN", "program": "The DFT code and BoltzTraP2 26.3.1", "known_error": "In our tests on 28 metals, its plasma frequencies missed the measured ones by 13% in the median and were mostly too high, most of all in the magnets Fe and FeSn, at 1.7 and 2.6 times the measured."}, "notes": ["BoltzTraP2 interpolated the bands from 1425 irreducible k-points. The sums over the Fermi surface are at 300 K, without spin–orbit coupling. The plasma frequency is Drude's, unscreened. All electrons are taken to have one mean free path λ, which isn't calculated. Correlations that make electrons heavier are left out.", "These are the figures of the magnetic order that is given, and can change much with that order."], "caution": "The crystal's structure or ground state is in some doubt; see the notes after the results.", "values": {"plasma_frequency_eV": 1.19, "rms_fermi_velocity_1e5_m_per_s": 1.99, "resistivity_times_mean_free_path_1e-16_ohm_m2": 73.9, "lowest_plasma_frequency_eV": 1.0, "highest_plasma_frequency_eV": 1.51, "resistivity_times_mean_free_path_along_best_axis_1e-16_ohm_m2": 48.8, "resistivity_times_mean_free_path_along_worst_axis_1e-16_ohm_m2": 99.6, "spin_polarisation_of_current_percent": 85}, "structure": {"cell": {"a": 9.716, "c": 7.237}, "sites": [["La", "4d", "1/3", "2/3", 0], ["La", "6g", 0.2504, 0, 0.25], ["Pb", "6g", 0.6059, 0, 0.25], ["Se", "2b", 0, 0, 0]], "relaxed_in": "r²SCAN", "starting_structure": "a calculated one from the Materials Project"}, "ground_state": {"method": "r²SCAN", "program": "dft", "energy_above_hull_meV_per_atom": 0, "magnetic_order": "ferromagnetic"}, "notes_on_the_results": {"notes": ["The plasma frequency is 1.00 eV in the ab plane and 1.51 along c, with a root mean square of 1.19.", "The resistivity times λ is 99.6 × 10⁻¹⁶ Ω m² in the ab plane and 48.8 along c, with a harmonic mean of 73.9.", "The mean plasma frequency is 1.15 eV for the majority spin and 0.32 eV for the minority spin, which add in squares. In these sums the two spins have 0.42 and 0.03 states per eV and atom, with root-mean-square velocities of 2.00 and 1.96 × 10⁵ m/s. With one relaxation time, the current's spin polarisation is 85%, in favour of the majority spin.", "The remaining notes are on the crystal's structure and ground state.", "DFT often gives a metal weak moments that the real one lacks, so this one's may not be real."]}, "run_times": {"this_property": ["r²SCAN single point with band energies, 13 runs (18 atoms, 175 k-points, spin-polarised): from 48 s (bands at 20 k-points) to 6.3 min (bands at 475 k-points) on 16 vCPUs (AMD EPYC), summing to 39 min.", "BoltzTraP2, band interpolation and Boltzmann transport, 6 runs (18 atoms, 20 bands): from 3 s (40 irreducible k-points) to 27 s (1,425 irreducible k-points) on 4 vCPUs, summing to 52 s.", "Together these used 11 vCPU-hours."]}}